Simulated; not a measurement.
{"formula": "Zr5Pb3S", "space_group": "P6_3/mcm", "property": "surface energy and work function", "of": {"face": "(0 0 0 1)", "termination": "half a plane of Zr2S, with Zr3Pb3 at 1.51 Å beneath it as cut"}, "method": {"name": "r²SCAN on a slab", "program": "dft", "known_error": "In our r²SCAN tests, work functions were 0.2 eV too low on average and up to 0.7 (37 faces of 16 crystals), and five elements' mean surface energies within 21% of measurement; compounds' are untested."}, "notes": ["The surface stress is rough: in our test on one face of a metal, it went from 0.8 to 1.9 N/m with the mesh and the thickness.", "The cut leaves half of one plane on each side, and a face that ends in a whole plane can have very different values.", "The slab is bare and stoichiometric. A learned potential (PET-OMat) chose its cut and starting positions, from which r²SCAN relaxed it. A reconstruction may have been missed, and no other thickness was tried.", "The values leave out spin–orbit coupling."], "values": {"surface_energy_J_per_m2": 1.32, "work_function_eV": 3.45, "tensile_surface_stress_averaged_over_directions_N_per_m": 1.2, "outer_atoms_move_out_from_slab_middle_A": {"Zr": -0.28, "S": -0.04}}, "structure": {"cell": {"a": 8.649, "c": 6.06}, "sites": [["Zr", "4d", "1/3", "2/3", 0], ["Zr", "6g", 0.2492, 0, 0.25], ["Pb", "6g", 0.6011, 0, 0.25], ["S", "2b", 0, 0, 0]], "relaxed_in": "r²SCAN", "starting_structure": "a calculated one from the Open Quantum Materials Database", "slab": {"atoms": 72, "thickness_A": 12.1, "surface_cell": {"a": 8.65, "b": 14.98, "gamma": 90.0}}}, "ground_state": {"method": "r²SCAN", "program": "dft", "energy_above_hull_meV_per_atom": 0, "magnetic_order": "none"}, "notes_on_the_results": {"notes": ["The cut breaks 21.6 Zr–Zr (3.03 to 3.72 Å), 18.5 Zr–Pb (3.05 to 3.29 Å) and 4.6 Zr–S (2.63 Å) bonds per nm², besides 4.6 Pb–Pb (3.50 Å) contacts, for the two new faces together.", "Another cut of this face gives 1.4 J/m², as the mean of its two sides.", "Another cut of this face gives 1.34 J/m², as the mean of its two sides."]}, "run_times": {"this_property": ["The learned potential PET-OMat, first guess at the structure, which DFT may not use (18 atoms): 10 s on 4 vCPUs (AMD EPYC).", "The learned potential PET-OMat, screening and relaxations of candidate slabs, 3 runs (at most 112 atoms): from 56 s (1 face) to 3.7 min (11 faces) on 16 vCPUs, summing to 5.6 min.", "r²SCAN relaxation in a fixed cell, 5 runs (cell with vacuum): from 31 s (36 atoms, 25 k-points, 5 steps) to 2.8 min (72 atoms, 15 k-points, 6 steps) on 16 vCPUs (AMD EPYC), summing to 7.0 min.", "r²SCAN single point, 9 runs: from 13 s (18 atoms, 539 k-points) to 2.4 min (90 atoms, 24 k-points, cell with vacuum) on 16 vCPUs (AMD EPYC), summing to 10 min.", "Together these used 6.0 vCPU-hours.", "These runs were for 5 cuts of its faces together."]}}